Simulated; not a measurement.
{"formula": "Zn2Mn(PO4)2", "space_group": "P2_1/c", "property": "magnetocrystalline anisotropy and orbital moments", "method": {"name": "r²SCAN with spin–orbit coupling, in the projected form, by second variation, without the spins' canting", "program": "dft", "known_error": "On insulators with first-row d³ or high-spin d⁵ ions in our tests, it missed the measured anisotropy by up to 0.35 meV per magnetic atom. On eight of those in the DFT code, second variation missed by up to 0.13 meV, which was half of that crystal's measured value, and gave the wrong sign for one with a tiny anisotropy. r²SCAN has no unique form for spins that can tilt. On 60 random magnets with small cells, in the DFT code but with older PAW data and coarser k-meshes, the spin–orbit part in its multicollinear form, which we trust less, differed from the projected form's by a median of 21%, and had the other sign for 6."}, "notes": ["These values belong to the calculated collinear order, which may well not be the real one, and another order would have others.", "Spin–orbit coupling is added to the collinear state by second variation. In r²SCAN the spin moments within atomic spheres are Mn ±4.19 μB. This calculation leaves out the U, so its moments and gap differ from the ground state's. Without spin–orbit coupling, and on a rough k-mesh, the gap is about 2.7 eV.", "The anisotropy is for 0 K, and includes the dipolar energy.", "The remaining notes are on the crystal's structure and ground state.", "In our tests on oxides of divalent Mn or Ni, the gap in r²SCAN with a U was mostly too narrow, by up to 1.8 eV.", "r²SCAN+U can choose the wrong magnetic order, or give one to a crystal that really has none."], "caution": "Some of these results are doubtful; see the notes after them.", "structure": {"cell": {"a": 5.058, "b": 8.61, "c": 8.758, "beta": 120.45}, "sites": [["Zn", "4e", 0.0442, 0.134, 0.6208], ["Mn", "2a", 0, 0, 0], ["P", "4e", 0.3342, 0.6949, 0.3011], ["O", "4e", 0.1759, 0.6433, 0.7461], ["O", "4e", 0.1804, 0.5835, 0.1396], ["O", "4e", 0.2886, 0.6365, 0.45], ["O", "4e", 0.3231, 0.2038, 0.1392]], "relaxed_in": "r²SCAN+U (U = 1.7 eV on Mn)", "starting_structure": "a guess, made by putting other elements into another crystal's structure, and relaxing or resizing it with learned potentials"}, "values": {"anisotropy_constant_MJ_per_m3": 0.036, "anisotropy_energy_meV_per_magnetic_atom": 0.037, "easy_axis": "[1 0 −0.13]", "hard_axis": "b", "direction_is_clear_of_the_known_error": false}, "ground_state": {"method": "r²SCAN+U", "program": "dft", "energy_above_hull_meV_per_atom": 0, "magnetic_order": "antiferromagnetic"}, "notes_on_the_results": {"notes": ["In the calculated order, spins are parallel out to 5.06 Å, and opposed in all of the Mn–Mn pairs at 6.14 Å and in all at 6.39 Å. The real crystal's pattern can be another.", "The easiest direction comes out as [1 0 −0.13]. Spins along [1 0 0.87] cost 0.0367 meV per magnetic atom more, and along b, the hardest, 0.0398. The barrier between the first two is K = 0.0358 MJ/m³. K is less than semilocal functionals usually miss by in an insulator, so which direction is easier isn't settled.", "In meV per magnetic atom, the energy along [1 0 0.87] less that along [1 0 −0.13] is made of +0.0057 from spin–orbit coupling in second variation and +0.0310 from the dipolar fields between the atoms (without a sample's shape). Half the change in each element's spin–orbit energy is Zn +0.0001, Mn +0.0069, P +0.0003, O −0.0012. That splits what two elements cause together equally between them, and would add up to the first part if second order were exact.", "Orbital moments projected on orthogonalised (Löwdin) atomic orbitals are all under 0.002 μB.", "The dipolar part is summed over the spin density of the run without spin–orbit coupling. It leaves out each atom's field on itself, taking an atom to be all the points that lie nearest to it. With touching spheres as the atoms, it would be +0.0244 meV per magnetic atom, in place of +0.0310.", "In its projected form, r²SCAN sees the spin density only along the direction that is being tested, so a tilt of the spins away from that direction has no exchange field. Symmetry lets the spins cant when they lie along some of these directions. The projected form leaves out the energy of that canting, which can exceed the whole anisotropy, and reverse its sign. Second variation in the multicollinear form, which includes canting but can also give an ion a false anisotropy, above all one of spin ½, would make the whole energy along [1 0 0.87] less that along [1 0 −0.13] +0.049 meV per magnetic atom, in place of +0.037.", "The finest k-mesh has 288 points, with a smearing of 0.05 eV. The directions are compared by their free energies at that smearing. The PAW data and the cutoff, of 594 eV, are the defaults of the DFT code."]}, "run_times": {"this_property": ["r²SCAN single point (26 atoms, 36 k-points, spin-polarised): 41 s on 4 vCPUs (Intel Xeon).", "NumPy and SciPy, dipolar sum over the spin density: 28 s on 4 vCPUs (Intel Xeon).", "r²SCAN single point with force-theorem magnetic anisotropy, continued from the converged state, 2 runs (26 atoms, 36 k-points, 288-point k-mesh for the non-self-consistent bands, spin-polarised): 7.3 to 8.3 min each on 4 vCPUs (Intel Xeon).", "Together these used 67 vCPU-minutes."]}}